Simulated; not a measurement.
{"formula": "CsSrVF6", "space_group": "Imma", "property": "effective masses", "method": {"name": "r²SCAN+U without spin–orbit coupling or phonons, as the bare bands' conductivity masses, averaged over each edge's carriers at 300 K", "program": "The DFT code and BoltzTraP2 26.3.1"}, "notes": ["A carrier's mass is the harmonic mean over directions.", "The distance to the next band is the least at one k-point, among the states within 0.1 eV of the edge.", "The moments are held in their order, which a real crystal may have lost at 300 K. Another order, even of nearly the same energy, can halve or double a heavy mass.", "Values are capped at 50 mₑ. A heavier mass is only rough, and the interpolation's noise can make it far too light.", "These masses can depend strongly on the U, and with the same U two codes differed by a quarter in one of our tests. Real carriers in such a crystal may hop as small polarons, which are left out.", "Coordinates of k are in the reciprocal axes of the conventional cell.", "The remaining notes are on the crystal's structure and ground state.", "In our tests on five chlorides and bromides, the gap in r²SCAN with a U was up to 1.5 eV too narrow. We have tested no fluoride, whose gap may be several eV too narrow.", "r²SCAN+U can choose the wrong magnetic order, or give one to a crystal that really has none."], "caution": "Some of these results are doubtful; see the notes after them.", "values": {"electron_mass_mₑ": "over 50", "electron_masses_by_direction_mₑ": {"along c": "over 50", "along b": "over 50", "along a": "over 50"}, "electron_density_of_states_mass_mₑ": 31, "effective_density_of_conduction_states_at_300_K_per_cm3": 4.2e+21, "conduction_bottom_at": "zone-boundary point k = (0.5, 0, 0.5)", "distance_to_the_next_conduction_band_of_its_spin_eV": 1.21, "hole_mass_mₑ": "over 50", "hole_masses_by_direction_mₑ": {"along c": 41, "along a": "over 50", "along b": "over 50"}, "hole_density_of_states_mass_mₑ": 25, "effective_density_of_valence_states_at_300_K_per_cm3": 3.1e+21, "valence_top_at": "zone-boundary point k = (0.5, 0, 0.5)", "distance_to_the_next_valence_band_of_its_spin_eV": 0.02}, "structure": {"cell": {"a": 7.609, "b": 8.053, "c": 10.357}, "sites": [["Cs", "4e", 0, 0.25, 0.5994], ["Sr", "4a", 0, 0, 0], ["V", "4c", 0.25, 0.25, 0.25], ["F", "4e", 0, 0.25, 0.1874], ["F", "4e", 0, 0.25, 0.8833], ["F", "16j", 0.2216, 0.0819, 0.3787]], "relaxed_in": "r²SCAN+U (U = 1 eV on V)", "starting_structure": "a calculated one from the Alexandria database"}, "ground_state": {"method": "r²SCAN+U", "program": "dft", "energy_above_hull_meV_per_atom": 18, "magnetic_order": "antiferromagnetic"}, "notes_on_the_results": {"notes": ["The conduction band comes within 0.02 eV of its bottom at the zone-boundary point k = (0, 0, 1) too.", "Electrons, whose edge lies at the zone-boundary point k = (0.5, 0, 0.5): 250 mₑ along c, 410 along b and 470 along a, with a harmonic mean of 350. Their band comes within 0.02 eV of that edge at the zone-boundary point k = (0, 0, 1), where the gap counts as direct. Their density-of-states mass, with all bands and valleys, is 30.5 mₑ. At the edge's own wavevector, the next band of its spin lies 1.26 eV higher. Among the states within 0.1 eV of the edge, that vertical distance falls to about 1.21 eV.", "The valence band comes within 0.02 eV of its top at the zone-boundary point k = (0, 0, 1) too.", "Holes, whose edge lies at the zone-boundary point k = (0.5, 0, 0.5): 41.4 mₑ along c, 57 along a and 74 along b, with a harmonic mean of 54. Their band comes within 0.02 eV of that edge at the zone-boundary point k = (0, 0, 1), where the gap counts as direct. Their density-of-states mass, with all bands and valleys, is 24.8 mₑ. At the edge's own wavevector, the next band of its spin lies 0.03 eV lower. Among the states within 0.1 eV of the edge, that vertical distance falls to about 0.02 eV.", "The gap of these bands, 2.08 eV, is well under HSE06's, 3.84, but HSE06 can overstate the gaps of such compounds, so either may be the nearer."], "on_the_method": {"known_error": "We have no test on magnets or on bands as narrow as its electrons' and holes', whose masses depend strongly on the functional and the U, and whose real carriers often hop as small polarons."}}, "run_times": {"this_property": ["r²SCAN+U single point with band energies, 4 runs (18 atoms, 5×5×5 k-mesh, spin-polarised): from 33 s (bands at 57 k-points) to 94 s (bands at 320 k-points) on 16 vCPUs (Intel Xeon), summing to 4.4 min.", "BoltzTraP2, band interpolation and Boltzmann transport (18 atoms, 6 bands, 64 irreducible k-points): 4 s on 4 vCPUs (Intel Xeon).", "Together these used 70 vCPU-minutes."]}}